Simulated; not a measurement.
{"formula": "Cu2MgGeSe4", "space_group": "I-42m", "property": "surface energy and band edges", "of": {"face": "(1 0 1)", "terminations": ["Se, with Ge at 0.52 Å beneath it as cut", "Cu, with Se at 0.60 Å beneath it as cut"]}, "method": {"name": "r²SCAN on a slab, with HSE06 for the band edges that are marked so", "program": "dft", "known_error": "In our tests on ten faces, ionisation energies were on average 0.4 eV off in HSE06 and 0.8 in r²SCAN, and up to 1.1 and 1.7 too low (MgO), and seven faces' affinities 0.3 and 0.4 eV off on average, and up to 0.9 and 1.2; the surface energy is untested."}, "notes": ["The cut breaks 5.6 Cu–Se (2.41 Å), 2.8 Ge–Se (2.40 Å) and 2.8 Mg–Se (2.59 Å) bonds per nm², for the two new faces together.", "The slab's two sides differ, so its energy and stress are their means, and any pair of numbers is in the order of the terminations.", "The slab is bare and stoichiometric. A learned potential (PET-OMat) chose its cut and starting positions, from which r²SCAN relaxed it, with its middle held. A reconstruction may have been missed.", "The remaining notes are on the crystal's structure and ground state.", "r²SCAN puts Cu's and Ag's filled d levels too high, so such a compound's gap is typically 0.6 to 1.1 eV too narrow, and can close."], "caution": "Some of these results are doubtful; see the notes after them.", "structure": {"cell": {"a": 5.72, "c": 11.06}, "sites": [["Cu", "4d", 0, 0.5, 0.25], ["Mg", "2a", 0, 0, 0], ["Ge", "2b", 0, 0, 0.5], ["Se", "8i", 0.2357, 0.2357, 0.3678]], "relaxed_in": "r²SCAN", "starting_structure": "a calculated one, made by putting other elements into a structure from the Materials Project or the Crystallography Open Database and relaxing it with the learned potential PET-OMat", "slab": {"atoms": 32, "thickness_A": 20.3, "surface_cell": {"a": 5.72, "b": 6.85, "gamma": 114.7}}}, "values": {"mean_surface_energy_J_per_m2": 0.6, "ionisation_energy_eV": [5.4, 5.45], "electron_affinity_eV": [4.93, 4.98], "ionisation_energy_hse06_eV": [5.93, 6.09], "electron_affinity_hse06_eV": [4.71, 4.87], "mean_tensile_surface_stress_averaged_over_directions_N_per_m": 0.4, "outer_atoms_move_out_from_slab_middle_A": [{"Se": -0.09}, {"Cu": -0.97}]}, "ground_state": {"method": "r²SCAN", "program": "dft", "energy_above_hull_meV_per_atom": 18, "magnetic_order": "none"}, "notes_on_the_results": {"notes": ["Relaxing moves Cu atoms by up to 1.2 Å, so the values are of a face that has rearranged, and may no longer end as it was cut.", "Another cut of this face gives 0.52 J/m², as the mean of its two sides.", "Another cut of this face gives 0.55 J/m².", "Another cut of this face, which the learned potential puts about as low or lower, wasn't calculated to the end or failed a check."]}, "run_times": {"this_property": ["The learned potential PET-OMat, first guess at the structure, which DFT may not use (8 atoms): 10 s on 4 vCPUs (AMD EPYC).", "The learned potential PET-OMat, screening and relaxations of candidate slabs, 4 runs (at most 128 atoms): from 47 s (1 face) to 3.7 min (13 faces) on 16 vCPUs (Intel Xeon), summing to 6.7 min.", "r²SCAN relaxation in a fixed cell (24 atoms, 16 k-points, cell with vacuum, 5 steps): 69 s on 4 vCPUs (Intel Xeon 6975P-C).", "r²SCAN single point, 2 runs: 18 s (8 atoms, 175 k-points) and 38 s (24 atoms, 25 k-points, cell with vacuum) on 4 vCPUs.", "r²SCAN relaxation in a fixed cell, 10 runs (cell with vacuum): from 26 s (32 atoms, 16 k-points, 2 steps) to 3.9 min (64 atoms, 12 k-points, 7 steps) on 16 vCPUs (AMD EPYC), summing to 12 min.", "r²SCAN single point, 23 runs: from 16 s (48 atoms, 6 k-points, cell with vacuum) to 4.1 min (64 atoms, 48 k-points, cell with vacuum) on 16 vCPUs (AMD EPYC), summing to 32 min.", "r²SCAN single point, 10 runs: from 17 s (24 atoms, 9 k-points, cell with vacuum) to 3.1 min (8 atoms, 1,120 k-points) on 4 vCPUs (AMD EPYC), summing to 11 min.", "r²SCAN single point with band energies, 4 runs (cell with vacuum): from 41 s (32 atoms, 25 k-points, bands at 28 k-points) to 3.1 min (64 atoms, 15 k-points, bands at 17 k-points) on 16 vCPUs (AMD EPYC), summing to 7.3 min.", "r²SCAN single point with band energies, 2 runs (8 atoms, bands at 1 k-point): 7 s (75 k-points) and 9 s (5×5×5 k-mesh) on 4 vCPUs (AMD EPYC).", "HSE06 single point with band energies (8 atoms, 75 k-points, bands at 1 k-point): 19 s on 16 vCPUs (AMD EPYC).", "HSE06 single point, 5 runs (cell with vacuum): from 58 s (24 atoms, 9 k-points) to 5.0 min (48 atoms, 6 k-points) on 16 vCPUs (AMD EPYC), summing to 12 min.", "Together these used 20 vCPU-hours.", "These runs were for 7 cuts of its faces together."]}}